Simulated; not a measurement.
{"formula": "Zn2Ni3O8", "space_group": "C2/m", "property": "quasiparticle band gap", "method": {"name": "G₀W₀ from r²SCAN with the DFT code's correction for the incomplete basis and the self-energy's off-diagonal terms, without phonons or spin–orbit coupling, but for the values that name the coupling", "program": "The DFT code, with the basis correction and the off-diagonal terms from", "known_error": "In our tests on 9 compounds of Fe, Co or Ni, G₀W₀ from r²SCAN with the basis correction and the self-energy's diagonal alone missed 9 measured band gaps by 0.3 eV on average (by 35% in the median) and by 0.4 at worst, and was too wide in 8 and too narrow in 1. Spin–orbit coupling was included in 7 of those tests. This record also has the off-diagonal terms, which usually narrow the gaps of Zn's oxides. With them, we have no test against measurement on like compounds."}, "notes": ["If the gap lies between d levels of Ni, it is among the least sure in GW, and can change by over 0.5 eV with the functional that GW starts from.", "For the gap with spin–orbit coupling, each band edge is moved as the coupling moves it in r²SCAN.", "Coordinates of k are in the reciprocal axes of the conventional cell."], "caution": "Some of these results are doubtful; see the notes after them.", "values": {"band_gap_eV": 1.75, "gap_type": "indirect, but nearly direct", "valence_top_at": "near k = (0.29, 0.04, −0.31)", "conduction_bottom_at": "near k = (0.46, 0, −0.39)", "least_direct_gap_eV": 1.76, "least_direct_gap_at": "near k = (0.42, 0, −0.38)", "numerical_error_eV": 0.26, "quasiparticle_weight_at_valence_top": 0.69, "quasiparticle_weight_at_conduction_bottom": 0.67, "gap_between_the_same_states_in_r²SCAN_eV": 1.01, "gap_between_the_same_states_with_bare_exchange_eV": 11.4, "band_gap_with_spin_orbit_eV": 1.75, "least_direct_gap_with_spin_orbit_eV": 1.76}, "structure": {"cell": {"a": 9.675, "b": 5.577, "c": 4.802, "beta": 103.52}, "sites": [["Zn", "4i", 0.2908, 0, 0.8847], ["Ni", "2a", 0, 0, 0], ["Ni", "4h", 0, 0.2516, 0.5], ["O", "4i", 0.1011, 0, 0.3791], ["O", "4i", 0.392, 0, 0.5816], ["O", "8j", 0.1132, 0.2262, 0.8712]], "relaxed_in": "r²SCAN+U (U = 2.4 eV on Ni)", "starting_structure": "a calculated one from the Alexandria database"}, "ground_state": {"method": "r²SCAN+U", "program": "dft", "energy_above_hull_meV_per_atom": 81, "band_gap_eV": 1.06, "magnetic_order": "none"}, "notes_on_the_results": {"notes": ["G₀W₀ starts from r²SCAN without the U, whose gap on this structure is 1.00 eV.", "At their nearest, the two edges' k-points lie 0.14 Å⁻¹ apart.", "Other k-points, in another valley or along a flat band, lie so near an edge in energy that whether the gap is direct is too close to tell. Taken at face value, the valence band is 0.02 eV lower at a point near k = (0, 0.5, 0) than at a point near k = (0.29, 0.04, −0.31).", "On 120 k-points, with the screening and the empty bands cut off at 100 eV, G₀W₀'s gap is an unconverged 2.07 eV between the two states that form the edges with the basis correction, but before the bands mix. Extrapolating the mesh, from 60 and 120 points, changes that by −0.05 eV. The DFT code's own correction for the incomplete basis, taken from two further runs on that finer mesh, one without it and one with it and with the program's own choice of bands and screening cutoff, changes it by −0.23 eV. The self-energy's off-diagonal terms, which let the bands mix, are from one more run on that mesh, and change the gap by −0.04 eV. An edge lies between the mesh's points, where the correction is interpolated. The numerical error is about ±0.26 eV, mostly from the basis. The basis's share of that error isn't measured for this crystal, but is taken as 40% of the correction, and at least 0.25 eV. That of the mixing isn't estimated, and is left out.", "Where r²SCAN mixes Zn's filled 3d levels into the valence top, the off-diagonal terms can undo part of that and raise the top, though no second code has checked by how much.", "The weights Z, the gaps between the same states and any remark on the bands' order are for the states before they mix.", "The compact d levels of Ni and Zn converge very slowly with the basis in GW, so where they form a band edge, the gap rests on the DFT code's correction for that basis, and may be off by a few tenths of an eV. Its accuracy isn't established for Zn, where the error may be larger.", "Spin–orbit coupling changes r²SCAN's gap by under 0.02 eV.", "The quasiparticle equation is linearised, but for the off-diagonal terms' effect, which is the difference between its roots with and without them. The weights Z are from the runs without the basis correction.", "The DFT code gives the quasiparticle levels and their correction for the basis, and our own scripts extrapolate them in k-points and interpolate them onto a denser mesh of k-points."]}, "run_times": {"this_property": ["G₀W₀@r²SCAN quasiparticle energies with their ground state, 2 runs (13 atoms, 349 bands, 100 eV screening cutoff): 19 s (60 k-points) and 37 s (120 k-points) on 16 vCPUs (AMD EPYC).", "r²SCAN+U single point with band energies (13 atoms, 320 k-points, bands at 51 k-points): 8 s on 16 vCPUs (AMD EPYC).", "r²SCAN+U single point with band energies (13 atoms, 320 k-points, bands at 5 k-points): 15 s on 4 vCPUs (AMD EPYC).", "G₀W₀@r²SCAN quasiparticle energies without the basis correction, with their ground state (13 atoms, 120 k-points, 349 bands, 100 eV screening cutoff): 48 s on 16 vCPUs (Intel Xeon).", "G₀W₀@r²SCAN quasiparticle energies with the basis correction, with their ground state (13 atoms, 120 k-points, 260 bands, 100 eV screening cutoff): 63 s on 16 vCPUs (Intel Xeon).", "G₀W₀@r²SCAN quasiparticle energies with the basis correction and off-diagonal terms, with their ground state (13 atoms, 120 k-points, 260 bands, 100 eV screening cutoff): 87 s on 16 vCPUs (Intel Xeon).", "r²SCAN single point, 2 runs (13 atoms): 6 s (64 k-points) and 15 s (320 k-points) on 4 vCPUs (AMD EPYC).", "r²SCAN single point with band energies (13 atoms, 64 k-points, bands at 151 k-points): 8 s on 16 vCPUs (AMD EPYC).", "r²SCAN single point with band energies, 2 runs (13 atoms, 64 k-points): 7 s (bands at 23 k-points) and 8 s (bands at 15 k-points) on 4 vCPUs (AMD EPYC).", "r²SCAN+SOC single point with band energies (13 atoms, 64 k-points, with a search for the band edges over many further k-points): 8 s on 16 vCPUs (AMD EPYC).", "r²SCAN single point with band energies (13 atoms, 64 k-points, bands at 5 k-points): 7 s on 4 vCPUs (AMD EPYC).", "Together these used 78 vCPU-minutes."]}}